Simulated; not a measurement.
{"formula": "Y4ZrSb5", "space_group": "I4/mmm", "property": "plasma frequency and Fermi velocity", "method": {"name": "r²SCAN+rVV10", "program": "The DFT code and BoltzTraP2 26.3.1", "known_error": "In our tests on 28 metals, its plasma frequencies missed the measured ones by 13% in the median and were mostly too high, most of all in the magnets Fe and FeSn, at 1.7 and 2.6 times the measured."}, "notes": ["BoltzTraP2 interpolated the bands from 198 irreducible k-points. The sums over the Fermi surface are at 300 K, without spin–orbit coupling. The plasma frequency is Drude's, unscreened. All electrons are taken to have one mean free path λ, which isn't calculated. Correlations that make electrons heavier are left out."], "values": {"plasma_frequency_eV": 2.78, "rms_fermi_velocity_1e5_m_per_s": 5.74, "resistivity_times_mean_free_path_1e-16_ohm_m2": 37.6, "lowest_plasma_frequency_eV": 2.16, "highest_plasma_frequency_eV": 3.04, "resistivity_times_mean_free_path_along_best_axis_1e-16_ohm_m2": 32.2, "resistivity_times_mean_free_path_along_worst_axis_1e-16_ohm_m2": 56.7}, "structure": {"cell": {"a": 4.315, "c": 30.496}, "sites": [["Y", "4e", 0, 0, 0.1986], ["Y", "4e", 0, 0, 0.4007], ["Zr", "2a", 0, 0, 0], ["Sb", "2b", 0, 0, 0.5], ["Sb", "4e", 0, 0, 0.0966], ["Sb", "4e", 0, 0, 0.3001]], "relaxed_in": "r²SCAN+rVV10", "starting_structure": "a calculated one from the Alexandria database"}, "ground_state": {"method": "r²SCAN+rVV10", "program": "dft", "energy_above_hull_meV_per_atom": 40, "magnetic_order": "none"}, "notes_on_the_results": {"notes": ["The plasma frequency is 3.04 eV in the ab plane and 2.16 along c, with a root mean square of 2.78. On their own k-mesh, these sums have 0.25 states per eV and atom at the Fermi level.", "The resistivity times λ is 32.2 × 10⁻¹⁶ Ω m² in the ab plane and 56.7 along c, with a harmonic mean of 37.6."]}, "run_times": {"this_property": ["r²SCAN+rVV10 single point with band energies, 5 runs (10 atoms, 243 k-points): from 6 s (bands at 72 k-points) to 16 s (bands at 320 k-points) on 16 vCPUs (AMD EPYC), summing to 54 s.", "BoltzTraP2, band interpolation and Boltzmann transport, 3 runs (10 atoms): from 3 s (7 bands, 72 irreducible k-points) to 4 s (8 bands, 198 irreducible k-points) on 4 vCPUs (AMD EPYC), summing to 11 s.", "Together these used 15 vCPU-minutes."]}}